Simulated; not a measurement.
{"reaction": "Ge(hfac)2 → Ge(hfac) + hfac", "what": "Loss of hfac from bis(hexafluoroacetylacetonato)germanium as a radical, in the gas", "ligands": {"hfac": "hexafluoroacetylacetonato"}, "about": "Each species is calculated as one uncharged molecule in vacuum, in its lowest form found, whatever its form in a real solid, liquid or vapour. Molecules are chosen to fill series, and some have never been made.", "series": ["Loss of hfac from M(hfac)2 as a radical, in the gas", "Loss of X from GeX2 as a radical, in the gas"], "method": {"program": "The DFT code, in Gaussian basis sets, with all electrons and scalar relativity (X2C).", "structures": "Shapes, conformers and spins were searched with the learned potential OrbMol-v2. The lowest few of each spin were then relaxed in PBE0-D3(BJ), which also gave the harmonic vibrations. That used x2c-TZVPPall on C and H, and the energies' basis on other atoms.", "energies": "Single points on those structures, each with a search for lower electronic states, in x2c-TZVPPall (quadruple zeta from K on) with added diffuse functions, and with no counterpoise correction. Open shells are unrestricted, and so is a singlet where that lowers it. Each species has the spin that is lowest in ωB97M-V, which is the main method. ωB97M(2) is a double hybrid.", "thermal_terms": "An ideal gas at 1 bar, of rigid rotors with PBE0-D3(BJ)'s unscaled harmonic vibrations. The entropy of modes under about 100 cm⁻¹ is damped by Grimme's formula. Only one conformer counts, so entropies and free energies of floppy molecules are rough. All the methods share these terms, and the spin–orbit shift.", "charges_and_bond_orders": "Intrinsic charges and spin populations come from the DFT code's own form of intrinsic atomic orbitals, and bond orders are Wiberg–Mayer indices in similar orbitals.", "spin_orbit_coupling": "Only degenerate radicals' first-order lowering is counted, from their PBE0 orbitals, or for a free atom from the DFT code's built-in PBE atom."}, "check_against_measurements": "This reaction counts as unchecked, as the check had too few cases like it. On 36 measured main-group bond enthalpies (nearly all to H, halogens or alkyls, and none of them to Ga or In), ωB97M-V is off by a mean of 10 kJ/mol (3.1%), and passes the marks that were set beforehand.", "check_of_the_search": "Of 139 random reactions that were searched again, with 2.5 times the effort and other random starts, 0 of 263 species and 2 of 32 saddles came out over 4 kJ/mol lower. The largest fall in a barrier was 41 kJ/mol (13%). The reaction enthalpies moved by a mean of 0.1 kJ/mol (0.04%). That leaves out 1 whose repeat hadn't ended.", "products_less_reactants": {"enthalpy_at_298_K_kJ_per_mol": {"ωB97M-V": 320.0, "PBE0-D3(BJ)": 305.6, "r²SCAN-D4": 311.3, "ωB97M(2)": 325.1}, "agreement": "The 4 values agree on its sign. They span 19 kJ/mol, or 6% of ωB97M-V's.", "its_parts_kJ_per_mol": {"ωB97M-V electronic energy": 333.9, "spin–orbit shift": 0.0, "PBE0-D3(BJ) zero-point energy": -12.8, "heating to 298 K": -1.1}, "PBE0-D3(BJ)_entropy_at_298_K_J_per_mol_K": 205, "ωB97M-V_Gibbs_energy_at_1_bar_kJ_per_mol": {"298 K": 259, "500 K": 214, "700 K": 169}, "D3(BJ)_dispersion's_part_of_PBE0's_value_kJ_per_mol": 19.0}, "the_broken_bond_in_PBE0-D3(BJ)": {"ligand": "hfac", "binds": "by 2 of its 2 possible donor atoms", "distances_Å": {"Ge–O": [1.962, 2.203]}, "sum_of_those_bonds'_orders": 0.88, "ligand's_intrinsic_charge_e": -0.45, "ligand's_Bader_charge_e": -0.72, "electronic_energy_to_part_the_unrelaxed_fragments_kJ_per_mol": 421, "their_relaxation_afterwards_kJ_per_mol": {"the rest": -66, "the ligand": -36}}, "ceilings_on_the_rate": {"method": "A rough ceiling, as no path was searched: the equilibrium constant, times the rate at which the two products would rejoin if every collision of hard spheres 5 Å across did so, and at most kT/h. A barrier to rejoining, a change of spin or the need to line up makes the real rate lower, perhaps by powers of ten. It's the forward rate alone, in the high-pressure limit, so a small molecule at a reactor's pressure can be far slower, and a surface far faster. The rates aren't checked against measurements, and an error of 10 kJ/mol changes one 8-fold at 300 °C. The methods share their entropies, whose error can be tenfold too, and isn't in the spread.", "200 °C": {"log10_of_the_rate_per_s": {"ωB97M-V": -14.8, "PBE0-D3(BJ)": -13.2, "r²SCAN-D4": -13.8, "ωB97M(2)": -15.3}, "spread_across_methods_in_powers_of_ten": 2.2, "in_ωB97M-V": {"set_by": "the products' parting", "ΔH_kJ_per_mol": 319, "log10_of_the_prefactor_of_exp(−ΔH/RT)_per_s": 20.4}}, "300 °C": {"log10_of_the_rate_per_s": {"ωB97M-V": -8.5, "PBE0-D3(BJ)": -7.2, "r²SCAN-D4": -7.7, "ωB97M(2)": -9.0}, "spread_across_methods_in_powers_of_ten": 1.8, "in_ωB97M-V": {"set_by": "the products' parting", "ΔH_kJ_per_mol": 318, "log10_of_the_prefactor_of_exp(−ΔH/RT)_per_s": 20.4}}, "400 °C": {"log10_of_the_rate_per_s": {"ωB97M-V": -4.1, "PBE0-D3(BJ)": -3.0, "r²SCAN-D4": -3.5, "ωB97M(2)": -4.5}, "spread_across_methods_in_powers_of_ten": 1.5, "in_ωB97M-V": {"set_by": "the products' parting", "ΔH_kJ_per_mol": 317, "log10_of_the_prefactor_of_exp(−ΔH/RT)_per_s": 20.4}}}, "species": [{"species": "Ge(hfac)2", "name": "bis(hexafluoroacetylacetonato)germanium", "formula": "C10H2F12GeO4", "spin": "singlet", "spins_tried": ["singlet", "triplet"], "starts_relaxed": {"by the learned potential": 38, "by DFT, until clearly higher": 5}, "in_PBE0-D3(BJ)": {"bonds_to_the_centre": [{"ligand": "hfac", "count": 2, "binds": "by 2 of its 2 possible donor atoms", "distances_Å": {"Ge–O": [1.962, 2.202]}, "sum_of_those_bonds'_orders": 0.88, "ligand's_intrinsic_charge_e": -0.45}], "angles_degrees": {"O–Ge–O": [80, 84, 90, 156]}, "centre's_charge_e": {"intrinsic": 0.9, "Bader": 1.44}, "dipole_moment_D": 0.15, "highest_filled_level_eV": -8.29, "orbital_gap_eV": 5.08, "zero_point_energy_kJ_per_mol": 352.6, "entropy_at_298_K_J_per_mol_K": 730, "strongest_harmonic_infrared_bands_[cm⁻¹,km/mol]": [[1199, 577], [1243, 961], [1279, 991], [1602, 461], [1703, 464]], "atoms_Å": "Ge 0.000 0.000 0.000; F 1.859 -4.265 -0.960; C 2.793 -3.460 -0.463; F 3.907 -3.625 -1.178; F 3.048 -3.831 0.790; C 2.293 -2.002 -0.485; O 1.247 -1.809 0.150; C 3.052 -1.040 -1.172; C 2.695 0.286 -1.156; C 3.613 1.323 -1.813; F 2.949 1.966 -2.774; F 4.013 2.217 -0.913; F 4.694 0.770 -2.359; O 1.660 0.823 -0.647; H 3.958 -1.335 -1.673; F -1.303 -2.137 -3.948; C -0.340 -1.226 -4.059; F 0.836 -1.855 -4.016; F -0.451 -0.645 -5.251; C -0.430 -0.219 -2.907; O -0.309 -0.782 -1.773; C -0.623 1.111 -3.186; C -0.820 2.046 -2.155; C -1.113 3.511 -2.533; F -1.138 3.700 -3.853; F -0.175 4.303 -2.020; F -2.292 3.880 -2.040; O -0.808 1.823 -0.937; H -0.679 1.431 -4.213"}}, {"species": "Ge(hfac)", "name": "(hexafluoroacetylacetonato)germanium", "formula": "C5HF6GeO2", "spin": "doublet", "⟨S²⟩_in_ωB97M-V": 0.778, "spins_tried": ["doublet", "quartet"], "starts_relaxed": {"by the learned potential": 50, "by DFT, until clearly higher": 4}, "in_PBE0-D3(BJ)": {"bonds_to_the_centre": [{"ligand": "hfac", "count": 1, "binds": "by 2 of its 2 possible donor atoms", "distances_Å": {"Ge–O": [1.807, 1.808]}, "sum_of_those_bonds'_orders": 1.69, "ligand's_intrinsic_charge_e": -0.94}], "angles_degrees": {"O–Ge–O": [97]}, "centre's_charge_e": {"intrinsic": 0.94, "Bader": 1.35}, "centre's_intrinsic_spin_population": -0.02, "dipole_moment_D": 2.98, "highest_filled_level_eV": -5.79, "orbital_gap_eV": 2.8, "zero_point_energy_kJ_per_mol": 172.7, "entropy_at_298_K_J_per_mol_K": 474, "strongest_harmonic_infrared_bands_[cm⁻¹,km/mol]": [[1155, 532], [1203, 318], [1222, 583], [1270, 530], [1498, 198]], "atoms_Å": "Ge 0.000 0.000 0.000; F -2.959 2.971 1.676; C -2.811 2.990 0.343; F -4.010 3.229 -0.194; F -2.022 4.037 0.060; C -2.227 1.709 -0.162; O -1.018 1.448 0.366; C -2.870 0.897 -1.070; C -2.337 -0.282 -1.539; C -3.040 -1.160 -2.525; F -3.254 -2.387 -2.027; F -4.224 -0.653 -2.877; F -2.317 -1.322 -3.643; O -1.140 -0.774 -1.170; H -3.840 1.201 -1.432"}}, {"species": "hfac", "name": "the neutral radical of the hexafluoroacetylacetonato ligand", "formula": "C5HF6O2", "smiles": "[O]C(=CC(=O)C(F)(F)F)C(F)(F)F", "spin": "doublet", "⟨S²⟩_in_ωB97M-V": 0.775}], "run_times": ["search over shapes, conformers and spins, with the learned potential OrbMol-v2, 3 runs (14 to 29 atoms): 67 to 341 s each on 4 vCPUs (AMD EPYC).", "PBE0-D3(BJ) relaxations and vibrations, in the DFT code (29 atoms): 3,858 s on 16 vCPUs (AMD EPYC).", "single points in four functionals, with PBE0's charges and bond orders, in the DFT code (29 atoms): 410 s on 16 vCPUs (AMD EPYC).", "PBE0-D3(BJ) relaxations and vibrations, in the DFT code, 2 runs (14 to 15 atoms): 222 to 1,050 s each on 8 vCPUs (AMD EPYC).", "single points in four functionals, with PBE0's charges and bond orders, in the DFT code, 2 runs (14 to 15 atoms): 73 to 237 s each on 8 vCPUs (AMD EPYC).", "PBE0-D3(BJ) single points of the two unrelaxed fragments, in the DFT code (15 atoms): 32 s on 16 vCPUs (AMD EPYC)."]}